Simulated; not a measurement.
{"formula": "LiInMo3O8", "space_group": "P3m1", "property": "point defect", "of": {"defect": "Mg on In's site"}, "method": {"name": "r²SCAN supercell at one k-point, searched from several starting structures in PBEsol, relaxed in VASP, given its energies by single points in our DFT code, corrected for its size, and set against HSE06's band edges", "program": "VASP 6.6.1 for the supercells' structures, with our DFT code for their energies, our DFT code for the band edges and the permittivity, and pydefect 0.10.1 for the correction", "known_error": "Twenty-four acceptors' levels were 0.26 eV from measured ones on average, and mostly too deep, and localised holes were up to 0.8 eV too deep; formation energies were 0.5 eV off for Schottky and Frenkel pairs, nearly all in halides, and a like calculation of neutral oxygen vacancies was 0.8 eV off. All those tests but the oxygen vacancies' had VASP's energies for the supercells, and not our DFT code's. The cells weren't relaxed again in our DFT code, which would usually change the energies only slightly."}, "notes": ["Charges from +1 to −1 were calculated, in a supercell of 78 atoms whose images lie 9.9 Å apart. There, at one mean-value k-point, away from Γ, VASP relaxed eight defect structures with PBEsol, and then, with r²SCAN, the best at each charge that the defect held. A relaxation stops, often at its first step in the second functional, once it is predicted to gain under 4 meV more in the first or 8 meV in the second, and that gain is counted. One that runs out of steps may have up to 50 meV left. The size correction (after Kumagai and Oba) uses a static permittivity of 8.5 to 16.1 by axis.", "Only the nearest neighbours are listed, so longer bonds may be left out. In such a compound of Mo, HSE06's gap may be too wide as well as too narrow, and the levels' depths err with it. The edges' error also passes into the formation energies of charged states, and of those with a shallow or localised carrier.", "The remaining notes are on the crystal's structure and ground state.", "The gap in r²SCAN is typically 20 to 30% too narrow, by our tests."], "caution": "Some of these results are doubtful; see the notes after them.", "values": {"host_band_gap_eV": 2.68, "stable_charges": [0, -1], "further_charges_may_be_stable": true, "transition_levels": [{"charges": "0/-1", "above_valence_band_eV": 0.72, "below_conduction_band_eV": 1.96, "kind": "hole localised at the defect"}], "formation_energy_with_fermi_level_at_valence_band_top_eV": {"0": 1.17, "-1": 1.89}, "formation_energy_with_fermi_level_in_mid_gap_eV": 0.55, "growth_for_these_energies": {"favours_the_defect": "most", "chemical_potentials_from_elements_at_0_K_eV": {"Mg": -3.5, "In": -0.91}, "in_equilibrium_with": ["solid MoO₂ from the Materials Project", "solid Li₂MoO₄ from the Materials Project", "solid Mg₂Mo₃O₈ from our own calculations"]}, "unpaired_electrons": {"0": 1, "-1": 0}}, "structure": {"cell": {"a": 5.737, "c": 5.02}, "sites": [["Li", "1a", 0, 0, 0], ["In", "1b", "1/3", "2/3", 0.0331], ["Mo", "3d", 0.813, 0.187, 0.555], ["O", "1a", 0, 0, 0.3604], ["O", "1c", "2/3", "1/3", 0.8352], ["O", "3d", 0.1587, 0.8413, 0.7795], ["O", "3d", 0.5007, 0.4993, 0.3174]], "relaxed_in": "r²SCAN", "starting_structure": "a calculated one from the Materials Project"}, "ground_state": {"method": "r²SCAN", "program": "our DFT code", "energy_above_hull_meV_per_atom": 0, "magnetic_order": "none"}, "notes_on_the_results": {"notes": ["Aligned by the mean electrostatic potential, HSE06's valence-band top lies 0.56 eV below r²SCAN's, and its conduction-band bottom 0.39 eV above r²SCAN's, whose gap is 1.73 eV with the supercell's settings. Unless it is said below, a deep level stays put while those edges move, so its depth changes by that edge's shift.", "The formation energies and levels are from single points in our DFT code with r²SCAN, at the same k-point, on the structures that VASP relaxed: the perfect cell's and the defect's at a charge of −1, and also as the trapped hole distorts it. The elements' energies are our DFT code's too, as the chemical potentials are. The structures, the spins, the orbitals that decide which states count and the relaxation that follows a capture are VASP's. So are r²SCAN's own gap and band edges above, and the energy by which the perfect crystal traps a carrier, which therefore compares only roughly with the energies here.", "At the level (0/−1) the hole is localised on and around one Mo (one with 6 O neighbours). Its energy is taken from the orbital that it empties, in the distorted cell with that orbital filled, since r²SCAN would spread it out, and moves with the valence-band top from r²SCAN to HSE06. In our tests holes that spread this far over their neighbours came out 0.2 to 0.3 eV too deep in a cell of the usual size. It isn't known whether the defect can turn positive, since no starting structure put a second hole into the first one's distortion.", "At a charge of −1, it has 6 O at 2.13 to 2.17 Å, where In had 6 O at 2.15 to 2.19 Å. At a charge of 0 the defect has the localised hole. 31% of its orbital is on one Mo, with 41% in all on two more Mo nearby. The first Mo's 6 bonds to O, of 1.96 to 2.11 Å, shorten by between 0.01 and 0.07 Å.", "The following capture's numbers are only for information, and aren't settled, since the carrier is loosely trapped, and in GaN such a one's emission came out 0.8 eV too low. At a charge of 0 the defect can capture an electron from the conduction-band bottom, which frees 1.96 eV. The atoms then move, by 1.5 amu^½ Å in mass-weighted distance, and give 0.62 eV to phonons, so the emission peaks at 1.34 eV. Of that relaxation, 0.16 eV is the correction for the cell's size, mostly for the ions' polarisation beyond it. The motion and its forces are only those within the cell. By the forces that set off that motion, the phonons' mean energy is 64 meV, and so the Huang–Rhys factor is 9.7. That makes the band 0.47 eV wide at half its height in the cold, and 0.51 eV at 300 K. The two states' parabolas cross 0.73 eV up, which is the classical barrier to capture without light. Any error in HSE06's gap passes into these energies.", "By this method a hole also traps itself in the perfect crystal, by 0.43 eV, so no more than the rest of its depth binds it to the defect.", "O₂ is taken as no richer than at 1000 K and 1 bar, and all else is at 0 K. With the Fermi level less than 0.79 eV below the conduction-band bottom its energy is below zero, so it would form until it had pushed the Fermi level back."]}, "run_times": {"this_property": ["Our DFT code, r²SCAN single point (13 atoms, 80 k-points): 7 s on 4 vCPUs (Intel Xeon).", "Our DFT code, HSE06 single point with band energies (13 atoms, 80 k-points, bands at 2 k-points): 38 s on 16 vCPUs (Intel Xeon).", "Our DFT code, r²SCAN single point with band energies (13 atoms, 150 k-points, bands at 4 k-points): 11 s on 4 vCPUs (Intel Xeon).", "Our DFT code, r²SCAN DFPT Γ-point phonons, permittivity and Born charges with their ground state (13 atoms, 150 k-points, further k-points of its own for the field's response): 49 s on 16 vCPUs (Intel Xeon).", "pydefect, finite-size charge corrections, 15 runs: 2 to 3 s each on 4 vCPUs (AMD EPYC), summing to 39 s.", "Our DFT code, r²SCAN single point, 3 runs (78 atoms, 1 k-point): from 20 s (charged cell) to 30 s on 4 vCPUs (Intel Xeon), summing to 76 s.", "Our DFT code, r²SCAN single point with band energies (13 atoms, 150 k-points, bands at 16 k-points): 16 s on 4 vCPUs (Intel Xeon).", "Its runs, timed or not, include those on the perfect crystal, and any on an element, but not those behind its hull of competing phases."]}}